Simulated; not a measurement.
{"property": "capture of carriers at a defect's level", "host": "wurtzite AlN", "formula": "AlN", "space_group": "P6_3mc", "defect": "C on a site of N next to Mg on a site of Al", "symbol": "C_N–Mg_Al", "level": "(+2/+1)", "method": "Every value is calculated by DFT, and not measured, in our plane-wave PAW DFT code. Each is under its method's name: the screened hybrid HSE06; DD-r²SCAN, which is r²SCAN with a share of 1/ε∞ = 0.236 of unscreened exact exchange; the middle-range hybrid HISS; or plain r²SCAN, whose gap is too narrow. The cell has 160 sites, on r²SCAN's lattice, with one mean-value k-point and smooth cutoffs centred on 480 eV (HSE06 and HISS) and 510 eV (DD-r²SCAN and r²SCAN). Each charge's start came from a search of many sites, shapes and spins in r²SCAN and HSE06, on an earlier build. HSE06 relaxed those starts. To find two states that a downhill path joins, one charge's structure is then given the other charge and relaxed. Each method relaxed both states at those spins, and followed each along the line through the minima, with closed shells kept unpolarised. Lower electronic states were searched for at both minima's structures, and not at the other points. The points take a looser SCF tolerance than the default, which moved a test's energy by under 0.2 meV. Where the carrier leaves its orbital on the defect, the difference of the two curves is extended as a straight line. Levels have Kumagai and Oba's correction (Phys. Rev. B 89, 195205), and count from that method's own band edges. The ions beyond the cell are added, as a second vibration that a point charge displaces, to the relaxation energies, Huang–Rhys factors, light, barriers and cross-sections. Cross-sections follow Alkauskas, Yan and Van de Walle (Phys. Rev. B 90, 075202), on each method's anharmonic curves. All take HSE06's electron–phonon coupling with the bands within 26 meV of the edge, uncorrected for the cell's charge, and a point charge's Sommerfeld factor at HSE06's harmonic mean mass. That analysis is by our own code. There is no spin–orbit coupling, dispersion term, vibrational entropy or narrowing of the gap by vibrations.", "lab_check": {"result": "This kind missed most of the marks that were set before it was compared with measurements. Only its levels passed. The figures are HSE06's, mostly for Si, Ge and GaN, and no gate oxide or silicon nitride was checked.", "levels": "Passed in HSE06 and DD-r²SCAN, and missed in the other two. 55 of 57 were found, and missed by 0.13 eV on average (10% of the gap), and by up to 0.67. DD-r²SCAN's missed by 0.13, HISS's by 0.18 and r²SCAN's by 0.28. Differences within a host missed by 0.14 eV, which is 90% of their mean size, though those over 0.2 eV had the right sign in 93% of pairs. The only three in oxides (Ga₂O₃ and ZnO) were all about 0.4 eV too shallow (34 to 71% of their depth). HSE06's gaps of GaN and AlN are 8% too narrow, and the other hybrids' 5 to 16% too wide. Oxides' gaps may be further off.", "relaxation_energies": "Missed. 20 were too large by 0.17 eV on average (53% of the measured mean), as an offset and not a factor, and the other hybrids' were larger still. In GaN about 0.07 eV of that comes from how the measured ones are defined. Changes within a host were good to 28%, and those over 0.1 eV had the right sign in 96% of pairs. Ten phonon energies were 37% too low, largely as they leave out the ions beyond the cell.", "light": "Missed. All 16 energies were too low, by 0.45 eV on average (17%; DD-r²SCAN's missed by 12% and HISS's by 11%) and by up to 1.3 in ZnO, though changes over 0.2 eV within a host all had the right sign. Ten widths in GaN were within 11% on average, but their order was unreliable.", "cross_sections": "Missed badly. 30 of 44 got a value. The 16 that release under three times their relaxation energy were off by a median factor of 10, and by up to 10⁵. The other 14 were off by a median factor of about 6,000, and by up to 10¹⁰ or more, nearly all too low, as were all 7 at attractive centres.", "barriers": "Missed. The cross-sections' own had a value for only 11, which missed by 0.02 eV on average, or as much as their size. Of the 16 classical barriers on the curves, 8 were under 0.1 eV, and the rest were 0.12 to 2.3 eV. So a high barrier or a small cross-section here doesn't show that the real capture is slow."}, "known_error": "A random sample, of 69 levels of 25 defects, was repeated in HSE06 in a cell about twice as large, at one k-point. In gaps over 2 eV the levels moved by 0.3% of the gap on average, the relaxation energies by 1.5% of their mean and the barriers by 5% of theirs. In narrower gaps those were 1.3%, 7% and 27%, the last mostly in a few cases. Cross-sections typically moved under twofold, but at worst by over 10⁵ (in Ge). By the later, fuller set of those repeats, about one in nine distances between the minima, and one in seven Huang–Rhys factors, moved by 10% or more. Searching 26 crossings in all coordinates changed their barriers by about 20% of their mean, and lowered 5 by over 0.1 eV. In a small cell, VASP's HSE06 repeated 172 sums of the two relaxation energies to 0.3% of their mean in the wider gaps, and to 0.5% in the narrower. In one more it ended in another electronic state, and was 55% higher. A barrier that rests on an extended curve is rough. Searching 61 defects again, with three times the random moves, found a lower state at 7 of their 183 stable charges (4%).", "definitions": "Q is the mass-weighted distance along the straight line from the higher charge's minimum (x = 0) to the lower's (x = 1). A charge's relaxation energy is its energy at the other's structure above its own minimum. Its phonon energy is from the cell's curvature along Q about that minimum, and its Huang–Rhys factor counts the phonons in its relaxation. A barrier on the curves is the least classical energy at which the two states meet, with the carrier at its band's edge. Tunnelling or a crossing off the line can make a real activation energy far lower, and a repulsive centre's field adds to it. Marcus's is (released − λ)²/4λ, for the mean relaxation energy λ, where the two are within twofold. A capture is inverted if it releases more than the final charge's relaxation energy. Light's energies are vertical ones, between the level and that band's edge. They're given where they lie in the gap and both charges keep the carrier on the defect, and don't show that it glows. A width is at half height, for a Gaussian. It takes one vibration along the line for all those in the cell, and so is narrower than they would give wherever soft and stiff ones both take part. A cross-section is for direct capture by many phonons alone, into one final structure, and is the coefficient over √(3kT/m), with the density-of-states mass. It leaves out capture through excited or hydrogen-like states, other vibrations, Auger capture and light, so a real one can be far larger. The carrier is taken to be in its band, though many oxides trap holes by themselves. A host's atom between the sites, with an empty site beside it, has sometimes just swung aside by about 1 Å, with its bonds whole. A small v is a vacancy.", "notes_with_values_in_HSE06_unless_they_name_another_method": ["Some of these results are doubtful; see the notes after them."], "band_gap_eV": {"HSE06": 5.59, "DD-r²SCAN": 6.65, "HISS": 6.62, "r²SCAN": 4.91}, "level_above_valence_band_eV": {"HSE06": 2.36, "DD-r²SCAN": 2.79, "HISS": 2.79, "r²SCAN": 1.77}, "distance_between_the_minima_u½Å": {"HSE06": 2.11, "DD-r²SCAN": 2.14, "HISS": 2.18, "r²SCAN": 1.99}, "longest_move_of_an_atom_Å": {"HSE06": 0.34, "DD-r²SCAN": 0.32, "HISS": 0.32, "r²SCAN": 0.33}, "part_of_each_relaxation_energy_from_ions_beyond_the_cell_eV": 0.2, "states": [{"charge": 2, "net_spin_μB": 0, "structure_in_HSE06": "One C lies 0.40 Å from a 4-fold site of N, with 1 N at 1.16 Å, 1 Al at 1.93 Å and 1 Mg at 2.46 Å. One Mg lies 0.40 Å from a 4-fold site of Al, with 3 N at 1.97 to 2.16 Å and 1 C at 2.46 Å. A 4-fold site of N is empty, 3.44 Å from the C and 1.66 Å from the Mg. Those two atoms are 2.46 Å apart. Of the host's other atoms, these have drawn apart: N–Al from 1.89 to 3.10 Å.", "relaxation_energy_eV": {"HSE06": 1.23, "DD-r²SCAN": 1.3, "HISS": 1.39, "r²SCAN": 1.08}, "phonon_energy_meV": {"HSE06": 40, "DD-r²SCAN": 40, "HISS": 40, "r²SCAN": 40}, "Huang_Rhys_factor": {"HSE06": 28.0, "DD-r²SCAN": 29.0, "HISS": 31.0, "r²SCAN": 24.0}}, {"charge": 1, "net_spin_μB": 1, "structure_in_HSE06": "One C lies 0.47 Å from a 4-fold site of N, with 1 N at 1.23 Å, 2 Al at 1.90 to 2.05 Å and 1 Mg at 2.43 Å. One Mg lies 0.30 Å from a 4-fold site of Al, with 3 N at 1.97 to 2.11 Å and 1 C at 2.43 Å. A 4-fold site of N is empty, 3.48 Å from the C and 1.70 Å from the Mg. Those two atoms are 2.43 Å apart. Of the host's other atoms, these have drawn apart: N–Al from 1.89 to 3.03 Å.", "relaxation_energy_eV": {"HSE06": 1.28, "DD-r²SCAN": 1.34, "HISS": 1.41, "r²SCAN": 1.18}, "phonon_energy_meV": {"HSE06": 64, "DD-r²SCAN": 62, "HISS": 63, "r²SCAN": 62}, "Huang_Rhys_factor": {"HSE06": 19.0, "DD-r²SCAN": 20.0, "HISS": 21.0, "r²SCAN": 17.0}}], "electron_capture": {"reaction": "C_N–Mg_Al(+2) + e⁻ → C_N–Mg_Al(+1)", "centre": "attractive", "energy_released_eV": {"HSE06": 3.23, "DD-r²SCAN": 3.86, "HISS": 3.83, "r²SCAN": 3.13}, "barrier_on_the_curves_eV": {"HSE06": "not found, as the level stops moving", "DD-r²SCAN": "not found, as the level stops moving", "HISS": "not found, as the level stops moving", "r²SCAN": "not found, as the level stops moving"}, "Marcus's_barrier_eV": {"HSE06": 0.77, "DD-r²SCAN": 1.22, "HISS": 1.06, "r²SCAN": 0.89}, "emitted_light_eV": {"HSE06": 1.95, "DD-r²SCAN": 2.52, "HISS": 2.42, "r²SCAN": 1.96}, "its_width_at_0_K_eV": {"DD-r²SCAN": 0.5, "HISS": 0.5}, "absorbed_light_that_frees_the_carrier_eV": {"HSE06": 4.46, "DD-r²SCAN": 5.16, "HISS": 5.22, "r²SCAN": 4.22}, "no_cross_section": "The curves give none."}, "hole_capture": {"reaction": "C_N–Mg_Al(+1) + h⁺ → C_N–Mg_Al(+2)", "centre": "repulsive", "energy_released_eV": {"HSE06": 2.36, "DD-r²SCAN": 2.79, "HISS": 2.79, "r²SCAN": 1.77}, "Marcus's_barrier_eV": {"HSE06": 0.24, "DD-r²SCAN": 0.41, "HISS": 0.34, "r²SCAN": 0.09}, "emitted_light_eV": {"HSE06": 1.13, "DD-r²SCAN": 1.49, "HISS": 1.4, "r²SCAN": 0.69}, "its_width_at_0_K_eV": {"HSE06": 0.61, "DD-r²SCAN": 0.62, "HISS": 0.65}, "absorbed_light_that_frees_the_carrier_eV": {"HSE06": 3.65, "DD-r²SCAN": 4.13, "HISS": 4.19, "r²SCAN": 2.95}, "direct_multiphonon_cross_section_at_300_K_cm²": {"HSE06": 7.3e-23, "DD-r²SCAN": 2.3e-24, "HISS": 1.2e-23, "r²SCAN": 1.6e-21}, "its_range_among_the_hybrids_in_decades": 1.5, "in_HSE06": {"coupling_eV_per_u½Å": 0.0097, "coupling_taken_at": "C_N–Mg_Al(+1)", "Sommerfeld_factor_at_300_K": 0.0011, "coefficient_at_300_K_cm³_per_s": 6.8e-16, "cross_section_cm²": {"150 K": 6.1e-24, "450 K": 3.6e-22}, "its_activation_energy_near_300_K_eV": 0.1}}, "agreement_between_methods": {"the_level_lies": {"in the gap's lower half": "HSE06, DD-r²SCAN, HISS and r²SCAN"}, "the_electron's_capture_is": {"inverted": "HSE06, DD-r²SCAN, HISS and r²SCAN"}, "the_hole's_capture_is": {"inverted": "HSE06, DD-r²SCAN, HISS and r²SCAN"}, "range_of_λ_among_the_hybrids_as_percent_of_its_mean": 10}, "atoms_in_HSE06": {"orbital_that_takes_the_carrier": "By Löwdin's projections at x = 0.5 and one k-point, which can make like atoms differ, it has 46% on C1 (mostly p) and 27% on N1 (mostly p), and 2% on the half of the atoms that is furthest from the defect.", "bonds_and_near_distances_that_change_most_Å_from_+2_to_+1": ["Al5–C1 2.439 → 2.055", "Al6–N1 2.229 → 1.918", "Al6–N5 2.359 → 2.662", "N1–C1 1.164 → 1.235", "Al7–N5 1.987 → 1.931", "N1–Mg1 2.162 → 2.109"], "columns": "atom | place at x = 0, in Å from the defect's middle | move to x = 1, in Å | moments at x = 0 and 1, in μB | Bader charges likewise", "nearest_atoms": ["C1 | -1.11 -1.55 -0.17 | -0.22 0.09 0.24 | 0.00 0.37 | 0.64 -0.07", "Mg1 | 0.69 0.02 0.40 | -0.07 -0.07 -0.04 | 0.00 0.01 | 1.63 1.64", "N1 | -1.16 -0.47 -0.60 | 0.01 -0.03 -0.09 | 0.00 0.28 | -1.77 -1.80", "Al1 | -1.12 -3.36 0.51 | 0.00 0.07 -0.01 | 0.00 0.07 | 2.48 2.47", "Al2 | -1.18 2.50 0.37 | -0.01 -0.01 0.00 | 0.00 0.00 | 2.07 2.08", "N2 | 2.06 -1.22 -0.29 | 0.01 0.00 -0.01 | 0.00 0.00 | -2.45 -2.46", "Al3 | 2.03 2.50 0.36 | -0.03 -0.02 -0.01 | 0.00 0.00 | 1.61 1.58", "N3 | 0.40 -0.25 2.35 | -0.01 -0.01 -0.01 | 0.00 0.00 | -2.46 -2.45", "Al4 | 0.43 1.56 -2.25 | 0.01 -0.01 -0.01 | 0.00 0.00 | 2.19 2.19", "Al5 | -2.95 -0.07 0.44 | 0.09 -0.07 0.01 | 0.00 0.06 | 2.47 2.48", "Al6 | -1.14 -1.12 -2.74 | 0.03 0.03 0.22 | 0.00 0.03 | 2.49 2.49", "N4 | -2.69 -0.26 2.25 | -0.04 0.03 0.06 | 0.00 0.04 | -2.48 -2.47", "N5 | -1.13 -1.16 -5.10 | 0.01 0.00 -0.08 | 0.00 0.00 | -2.50 -2.49", "Al7 | -1.14 -1.16 -7.08 | 0.00 0.00 -0.03 | 0.00 0.00 | 2.48 2.48"]}, "curves_in_HSE06": {"columns": "x | Q in u½Å | the cell's energy in eV above its own minimum, of C_N–Mg_Al(+2) | of C_N–Mg_Al(+1). Brackets mark a point that the curve leaves out, as one charge's electrons are changing their state there or before it, and a dash one that wasn't obtained.", "points": ["-1.41 | -2.99 | 2.620 | (3.849)", "-1.10 | -2.33 | 1.440 | (2.781)", "-0.79 | -1.68 | 0.661 | (2.078)", "-0.41 | -0.86 | 0.150 | (1.534)", "0.00 | 0.00 | 0.000 | (1.084)", "0.25 | 0.53 | 0.052 | 0.760", "0.50 | 1.06 | 0.219 | 0.408", "0.75 | 1.58 | 0.532 | 0.120", "1.00 | 2.11 | 1.035 | 0.000", "1.28 | 2.71 | 1.881 | 0.197", "1.48 | 3.13 | 2.693 | 0.625", "1.70 | 3.59 | 3.802 | 1.425", "1.92 | 4.05 | (5.205) | 2.629"]}, "host_crystal": {"primitive_cell_Å": ["3.1071 0.0000 0.0000", "-1.5536 2.6908 0.0000", "0.0000 0.0000 4.9789"], "supercell_matrix": [[-4, 0, 0], [1, -2, 2], [2, 5, 0]], "nearest_image_Å": 12.4, "means_over_directions_in_r²SCAN": {"optical_permittivity": 4.24, "static_permittivity": 8.23, "mean_longitudinal_optical_phonon_meV": 113}, "masses_of_one_band_and_valley_in_HSE06": {"electron": {"density_of_states": 0.3, "harmonic_mean": 0.3}, "hole": {"density_of_states": 1.6, "harmonic_mean": 0.64}}}, "notes_on_the_results": {"notes_with_values_in_HSE06_unless_they_name_another_method": ["C_N–Mg_Al(+2) is never the lowest charge (a negative U), by at least 0.06 eV: +4 and 0 are equal at 0.87 eV from the valence band's edge.", "This C_N–Mg_Al(+1) lies 1.17 eV above the lowest that was found at that charge, and so is metastable. The level between the two charges' lowest states is at 1.19 eV from the valence band's edge.", "C_N–Mg_Al(+1) is never the lowest charge (a negative U), by at least 0.38 eV: +4 and 0 are equal at 0.87 eV from the valence band's edge.", "In HSE06, DD-r²SCAN, HISS and r²SCAN the level stops moving along the line before it reaches the conduction band. An excited state, which an extended curve may follow, or other motions could still take it there, so this doesn't show that electrons are captured slowly.", "In HSE06 and r²SCAN the carrier changes its orbital on the defect between the minima. The curves keep to one orbital, so barriers beyond that change are less sure."]}, "run_times": ["HSE06 relaxation and search for lower electronic states in our DFT code, 4 runs (160 atoms): 17 to 26 s each on one H100.", "HSE06 in our DFT code: both charges' relaxations, the points of both curves, and the searches for lower electronic states (160 atoms): 182 s on one H100.", "HSE06 relaxation of the perfect supercell, and band edges in the primitive cell, in our DFT code (160 atoms): 16 s on one H200.", "HSE06 electron–phonon couplings with the band edges in our DFT code (160 atoms): 88 s on one H100.", "DD-r²SCAN in our DFT code: both charges' relaxations, the points of both curves, and the searches for lower electronic states (160 atoms): 186 s on one H100.", "DD-r²SCAN relaxation of the perfect supercell, and band edges in the primitive cell, in our DFT code (160 atoms): 17 s on one H200.", "HISS in our DFT code: both charges' relaxations, the points of both curves, and the searches for lower electronic states (160 atoms): 202 s on one H100.", "HISS relaxation of the perfect supercell, and band edges in the primitive cell, in our DFT code (160 atoms): 34 s on one H200.", "r²SCAN in our DFT code: both charges' relaxations, the points of both curves, and the searches for lower electronic states (160 atoms): 577 s on 32 vCPUs (AMD EPYC 9755).", "r²SCAN relaxation of the perfect supercell, and band edges in the primitive cell, in our DFT code (160 atoms): 12 s on one H200."]}